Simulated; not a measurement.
{"formula": "Cs2MoSe4", "space_group": "Pnma", "property": "Bader charges", "method": {"name": "r²SCAN+rVV10, with Bader's analysis of the density", "program": "our DFT code", "known_error": "In our tests on over 100 crystals, our DFT code's and VASP's mean charges of an element differed by 0.01 e in the median, and by about 0.3 e at most, in perchlorates, where our DFT code's match a calculation with all the electrons."}, "notes": ["Sites are numbered by element in the order of the structure's list, and are given only where an element's atoms differ by 0.05 e or more.", "A Bader charge is not an oxidation state: in a salt it's usually smaller, and in an alloy it also counts how the atoms share the space.", "Our own script averages the atoms' charges, and gives any maximum of the density on a bond between two like atoms of a non-metal or metalloid to those atoms.", "The remaining notes are on the crystal's structure and ground state.", "The gap in r²SCAN+rVV10 is typically 20 to 30% too narrow, by our tests."], "structure": {"cell": {"a": 10.344, "b": 7.436, "c": 13.044}, "sites": [["Cs", "4c", 0.0413, 0.25, 0.1616], ["Cs", "4c", 0.3404, 0.25, 0.8961], ["Mo", "4c", 0.2489, 0.25, 0.5797], ["Se", "4c", 0.2087, 0.25, 0.4054], ["Se", "4c", 0.4698, 0.25, 0.6124], ["Se", "8d", 0.1552, -0.0014, 0.652]], "relaxed_in": "r²SCAN+rVV10", "starting_structure": "a calculated one from the Materials Project"}, "values": {"mean_charges_e": {"Cs": 0.81, "Mo": 1.32, "Se": -0.73}, "charges_of_unlike_sites_e": {"Se1": -0.74, "Se2": -0.77, "Se3": -0.72}, "mean_basin_volumes_Å3": {"Cs": 37.9, "Mo": 16.4, "Se": 39.7}}, "ground_state": {"method": "r²SCAN+rVV10", "program": "our DFT code", "energy_above_hull_meV_per_atom": 0, "magnetic_order": "none"}, "run_times": {"this_property": ["Our DFT code, r²SCAN+rVV10 single point with Bader charges (28 atoms, 54 k-points): 40 s on 16 vCPUs (AMD EPYC)."]}}